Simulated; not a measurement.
{"formula": "Sc4SnC2As", "space_group": "P-6m2", "property": "plasma frequency and Fermi velocity", "method": {"name": "r²SCAN", "program": "The DFT code and BoltzTraP2 26.3.1", "known_error": "In our tests on 28 metals, its plasma frequencies missed the measured ones by 13% in the median and were mostly too high, most of all in the magnets Fe and FeSn, at 1.7 and 2.6 times the measured."}, "notes": ["BoltzTraP2 interpolated the bands from 840 irreducible k-points. The sums over the Fermi surface are at 300 K, without spin–orbit coupling. The plasma frequency is Drude's, unscreened. All electrons are taken to have one mean free path λ, which isn't calculated. Correlations that make electrons heavier are left out."], "structure": {"cell": {"a": 3.388, "c": 13.919}, "sites": [["Sc", "2g", 0, 0, 0.3548], ["Sc", "2h", "1/3", "2/3", 0.1796], ["Sn", "1a", 0, 0, 0], ["C", "2i", "2/3", "1/3", 0.2649], ["As", "1d", "1/3", "2/3", 0.5]], "relaxed_in": "r²SCAN", "starting_structure": "a calculated one from the Open Quantum Materials Database"}, "values": {"plasma_frequency_eV": 4.91, "rms_fermi_velocity_1e5_m_per_s": 8.93, "resistivity_times_mean_free_path_1e-16_ohm_m2": 18.6, "lowest_plasma_frequency_eV": 0.24, "highest_plasma_frequency_eV": 6.01, "resistivity_times_mean_free_path_along_best_axis_1e-16_ohm_m2": 12.4, "resistivity_times_mean_free_path_along_worst_axis_1e-16_ohm_m2": null}, "ground_state": {"method": "r²SCAN", "program": "dft", "energy_above_hull_meV_per_atom": 73, "magnetic_order": "none"}, "notes_on_the_results": {"notes": ["The plasma frequency is 6.01 eV in the ab plane and 0.24 along c, with a root mean square of 4.91. On their own k-mesh, these sums have 0.20 states per eV and atom at the Fermi level.", "The resistivity times λ is 12.4 × 10⁻¹⁶ Ω m² in the ab plane and 7200 along c, with a harmonic mean of 18.6. A product of over 999 isn't given as a value, since it is only rough, and the k-mesh's noise can make it far too low."]}, "run_times": {"this_property": ["r²SCAN single point with band energies, 2 runs (8 atoms, 432 k-points): 20 s (bands at 72 k-points) and 27 s (bands at 120 k-points) on 4 vCPUs (AMD EPYC).", "r²SCAN single point with band energies, 5 runs (8 atoms, 432 k-points): from 7 s (bands at 300 k-points) to 17 s (bands at 840 k-points) on 16 vCPUs (AMD EPYC), summing to 64 s.", "BoltzTraP2, band interpolation and Boltzmann transport, 4 runs (8 atoms, 5 bands): from 6 s (120 irreducible k-points) to 12 s (840 irreducible k-points) on 4 vCPUs (AMD EPYC), summing to 34 s.", "Together these used 22 vCPU-minutes."]}}